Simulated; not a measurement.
{"material": "amorphous Al₅₅Hf₄₅ oxynitride with 42% N", "nominal_atomic_percent": {"Al": 22.67, "Hf": 18.55, "N": 24.68, "O": 34.09}, "how_its_cells_were_made": "The learned potential PET-MAD-S 1.6 cooled 6 melts of about 99 atoms (starting temperature 3800 to 4400 K) at 84 to 98 K/ps, with its pressure corrected to DFT's, to 45% of their starting temperature, and then to 300 K in a few ps. VASP, in r²SCAN+rVV10 without spin, then relaxed each glass's atoms and volume at 0 K. Springs kept the hot anions from pairing. So fast a quench leaves more disorder than a real glass has, and the composition may really crystallise or unmix.", "cell": "Number 6 of 6. One cell's values scatter about the glass's.", "atoms_in_the_cell": {"Al": 22, "Hf": 18, "N": 24, "O": 33}, "structure": {"method": "A learned potential's quench, last relaxed in r²SCAN+rVV10 by our DFT code.", "cubic_cell_side_angstrom": 10.503, "positions_angstrom": {"Al": [[5.06, 4.04, 6.19], [0.6, 7.88, 3.41], [8.51, 6.34, 2.01], [6.73, 6.94, 4.5], [3.92, 2.72, 2.22], [10.05, 3.61, 7.05], [8.05, 4.28, 4.69], [9.51, 0.91, 5.89], [0.75, 7.66, 0.63], [0.58, 0.01, 3.29], [2.88, 4.91, 6.88], [1.9, 7.72, 6.15], [1.54, 0.73, 7.37], [6.42, 3.42, 0.72], [4.73, 7.44, 6.7], [6.12, 7.62, 0.51], [3.85, 3.2, 9.07], [6.07, 5.22, 2.55], [4.98, 10.36, 1.54], [0.98, 2.97, 9.03], [8.98, 1.14, 10.4], [10.35, 6.21, 5.95]], "Hf": [[7.62, 6.63, 7.77], [0.97, 6.17, 8.73], [4.49, 0.71, 7.25], [6.54, 1.87, 4.08], [7.03, 2.59, 7.82], [1.98, 0.76, 0.26], [3.77, 5.63, 0.08], [3.57, 10.25, 4.45], [7.96, 9.65, 2.54], [1.19, 5.08, 2.0], [3.07, 8.84, 9.19], [9.93, 8.95, 8.27], [6.82, 9.58, 5.94], [6.78, 9.5, 9.07], [10.02, 2.53, 2.57], [1.97, 2.5, 5.06], [8.75, 4.31, 10.14], [3.86, 7.33, 3.28]], "N": [[4.88, 2.78, 7.64], [1.49, 5.9, 6.59], [6.62, 3.45, 5.56], [10.31, 6.84, 2.08], [6.49, 7.35, 6.22], [5.36, 0.42, 5.22], [6.6, 0.6, 7.69], [1.16, 2.65, 7.1], [10.46, 10.42, 7.06], [7.75, 5.74, 3.61], [2.9, 0.38, 8.69], [1.78, 9.2, 0.29], [1.6, 8.2, 7.94], [6.95, 7.43, 9.37], [4.97, 6.53, 1.51], [3.56, 8.11, 5.35], [5.71, 3.28, 2.48], [7.42, 5.07, 1.01], [7.7, 2.52, 10.02], [5.52, 9.4, 0.15], [10.16, 3.92, 1.16], [2.7, 0.7, 5.97], [1.79, 6.14, 0.22], [10.35, 4.38, 8.72]], "O": [[4.97, 3.87, 10.26], [7.64, 7.92, 1.58], [1.02, 1.14, 2.03], [4.08, 7.07, 9.27], [8.12, 8.89, 7.39], [9.46, 4.71, 5.73], [0.16, 1.53, 9.84], [3.31, 1.78, 3.63], [8.86, 2.32, 6.81], [5.23, 6.06, 4.03], [0.92, 3.66, 3.62], [3.04, 4.19, 1.75], [10.17, 7.43, 9.77], [8.07, 0.4, 4.91], [2.43, 2.65, 9.96], [0.14, 1.26, 4.49], [2.05, 6.64, 3.22], [7.63, 4.65, 8.25], [4.31, 9.23, 2.74], [9.84, 9.3, 3.14], [4.96, 9.07, 7.62], [8.38, 2.85, 3.7], [6.37, 0.48, 2.5], [2.84, 4.66, 8.63], [1.79, 9.32, 3.59], [7.03, 8.64, 4.05], [9.64, 6.88, 7.42], [8.92, 0.91, 1.66], [0.33, 7.67, 5.13], [8.69, 10.04, 9.71], [4.52, 5.64, 6.83], [3.86, 1.2, 1.17], [3.4, 3.84, 5.54]]}}, "density": {"method": "The volume that VASP's r²SCAN+rVV10 gave after the learned potential's quench.", "known_error": "It was 4% from the measured density (root mean square) in 45 oxide glasses and dense films.", "g_per_cm3": 6.69}, "thermal_conductivity": {"method": "Calculated by the harmonic theory of Allen and Feldman, in r²SCAN+rVV10 without spin, by our plane-wave PAW DFT code. That relaxed the cell's atoms again at its volume, to 0.003 eV/Å, and found its force constants by perturbation theory, at 500 eV and Γ. They were interpolated to 4×4×4 wavevectors, with the long-ranged forces of the Born charges. A mode's diffusivity sums its couplings to the others by the heat flux, and we gave that sum's delta function a Gaussian's standard deviation of 1.4 meV, which is four spacings of the lower half of the modes. The modes have Bose–Einstein statistics, and the structure is frozen at every temperature. Anharmonicity, the long free paths of sound waves, any electrons' heat and a film's interfaces are left out.", "known_error": "It usually reads low, and it failed its check on films. For about 55 bulk oxide glasses at room temperature, it gave a median 0.8 of the measured value, and 0.65 to 1.1 for eight in ten. About a quarter of those were measured as diffusivities, which we multiplied by our own heat capacities. For 19 oxide and nitride films the median was 0.8 too, but that range was 0.5 to 1.6, and it predicted the changes between one laboratory's films no better than assuming none. In–Zn and In–Ga–Zn oxides read 0.45 to 0.75, and no oxide of Hf or Zr could be checked. Other temperatures are nearly unchecked, and the cold values can be much lower still, as Si₃N₄'s was at 100 K.", "cautions": ["Some of these results are doubtful; see the notes after them."], "at_300_k_w_per_m_k": 0.853, "along_x_y_and_z_at_300_k_w_per_m_k": [0.904, 0.888, 0.767], "by_temperature_w_per_m_k": {"100 K": 0.349, "150 K": 0.521, "200 K": 0.663, "250 K": 0.772, "300 K": 0.853, "400 K": 0.959, "500 K": 1.02, "600 K": 1.06}, "notes_on_the_results": {"cautions": ["In this cell, some interpolated modes away from Γ are imaginary, and are left out."]}}, "dielectric_response": {"method": "Perturbation theory in r²SCAN+rVV10 by our DFT code, on a shifted 2×2×2 mesh, with the ions' part from the harmonic modes at Γ. One soft mode can dominate that part in a cell.", "known_error": "These weren't themselves checked against measurements. In 356 oxide cells both constants were a median 2% above those of a method in VASP, whose static constant erred by about 25% against measured oxides. That one was 1.6 to 1.8 times too high for five of nine films with much La or Zr, and only 0.4 to 0.6 of the four highest measured constants, those of Nb₂O₅, SrTa₂O₆, LaLuO₃ and a bismuth borate.", "electronic_dielectric_constant": 4.56, "static_dielectric_constant": 25.6, "mean_born_charges_e": {"Al": 2.84, "Hf": 4.62, "N": -2.81, "O": -2.37}}, "run_times": ["r²SCAN+rVV10 relaxation, perturbation theory with a field and Allen–Feldman sums in our DFT code (97 atoms): 371 s on 16 vCPUs (AMD EPYC)."]}